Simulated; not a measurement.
{"formula": "Ba3SrRu2O9", "space_group": "P-3m1", "property": "altermagnetism and spin splitting", "method": {"name": "r²SCAN", "program": "dft", "known_error": "Its classing of a given order agreed with a second analysis for all 137 antiferromagnets in our tests, so it is as sure as the calculated order and structure."}, "notes": ["In the calculated order, spins are opposed in all of the Ru–Ru pairs at 4.11 Å and in none at 5.87 Å. The real crystal's pattern can be another.", "The remaining notes are on the crystal's structure and ground state.", "r²SCAN can choose the wrong magnetic order, or give one to a crystal that really has none."], "caution": "The crystal's structure or ground state is in some doubt; see the notes after the results.", "values": {"is_altermagnet": false, "largest_spin_moment_within_a_sphere_μB": 1.42}, "structure": {"cell": {"a": 5.868, "c": 7.411}, "sites": [["Ba", "1a", 0, 0, 0], ["Ba", "2d", "1/3", "2/3", 0.3112], ["Sr", "1b", 0, 0, 0.5], ["Ru", "2d", "1/3", "2/3", 0.8428], ["O", "3e", 0.5, 0, 0], ["O", "6i", 0.1813, 0.8187, 0.6985]], "relaxed_in": "r²SCAN", "starting_structure": "a calculated one from the Alexandria database"}, "ground_state": {"method": "r²SCAN", "program": "dft", "energy_above_hull_meV_per_atom": 0, "magnetic_order": "antiferromagnetic"}, "notes_on_the_results": {"notes": ["It isn't an altermagnet, since an inversion takes one spin's atoms to the other's, which makes the two spins' bands the same at every k-point. None of the orders that were searched is one.", "The remaining notes are on the crystal's structure and ground state.", "Without a U, the gap in r²SCAN of a compound with moments on an open d shell can be several times too narrow.", "The ground state leaves out spin–orbit coupling, which is strong on Ru, and can change or remove the moments, and with them the order and any gap."]}}